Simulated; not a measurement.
{"formula": "Ce3Ga", "space_group": "Pm-3m", "property": "orbital make-up of the electronic states", "method": {"name": "r²SCAN, with Löwdin's projections of the states", "program": "our DFT code", "known_error": "In our tests on 61 crystals, our DFT code and VASP agreed within 0.05 eV on a centre and 1 point on a share nine times in ten, but another choice of orbitals often changes a share by 10 to 60% of itself, and typically moves a centre by 0.1 eV, or by 0.3 for an early metal's d and 0.7 for a metal's p."}, "notes": ["Our DFT code projects the states on free atoms' orbitals, made orthogonal by Löwdin's method, and our own script averages over energy, so counts and shares are approximate.", "A shell's centre is the mean energy of the middle 80% of its filled states, over all its element's atoms, and its marks are the means around their 10% and 90% points. Its count includes its share of the bonds, so a formally empty shell has one too.", "Energies are from the Fermi level, and states are counted down to −12 eV, or −17 for Ce 5d, Ga 4s and Ga 4p. A shell may have gaps between its marks, so its centre is a mean and needn't be a level. Weight in a distant band can pull a mark far out, and the centre too.", "Densities of states are of both spins, and are converged to about 5%, except beside narrow peaks and in dips. Those at the Fermi level are averaged over about 0.1 eV, so beside a steep edge they take in its tail.", "The rest of the states lies in shells that aren't named, such as most elements' outer s, or in no orbital, as between the atoms. Most metals' empty p shells aren't projected on, so their neighbours' counts and shares take in part of that weight.", "The d shell of Ce is wide enough to take in part of the neighbours' states, so its weight in the filled states and at the Fermi level can be too high.", "These states are calculated without spin–orbit coupling, which would split Ce 4f.", "The remaining notes are on the crystal's structure and ground state.", "r²SCAN leaves the 4f electron of trivalent Ce at the Fermi level, which can make an insulator a metal. A partly filled 4f shell has several states in r²SCAN, and a calculation can end in one that is up to 0.1 eV per atom above the lowest.", "r²SCAN can give a metal moments that are too large, or that the real one lacks, and can choose the wrong order."], "caution": "The crystal's structure or ground state is in some doubt; see the notes after the results.", "values": {"filled_shells": {"Ce 5d": {"electrons_per_atom": 2.3, "centre_eV": -1.3, "lower_mark_eV": -3.7, "upper_mark_eV": -0.4}, "Ce 4f": {"electrons_per_atom": 1.1, "centre_eV": -0.45, "lower_mark_eV": -1.3, "upper_mark_eV": -0.1}, "Ga 4s": {"electrons_per_atom": 1.1, "centre_eV": -5.82, "lower_mark_eV": -6.3, "upper_mark_eV": -4.8}, "Ga 4p": {"electrons_per_atom": 2.0, "centre_eV": -1.33, "lower_mark_eV": -2.2, "upper_mark_eV": -0.5}}, "states_at_the_fermi_level_per_eV_per_atom": 1.59, "mean_states_per_eV_per_atom_in_ranges_from_the_fermi_level": {"−1.5 to 0 eV": 1.55, "−0.3 to 0 eV": 1.65, "0 to 0.3 eV": 1.93, "0 to 1.5 eV": 5.2}, "shares_at_the_fermi_level_percent": {"Ce 4f": 67, "Ce 5d": 27, "Ga 4p": 4, "the rest": 3}, "states_at_the_fermi_level_per_eV_per_atom_of_its_element": {"Ce 5d": 0.57, "Ce 4f": 1.41, "Ga 4s": 0.01, "Ga 4p": 0.24}}, "structure": {"cell": {"a": 4.7}, "sites": [["Ce", "3c", 0, 0.5, 0.5], ["Ga", "1a", 0, 0, 0]], "relaxed_in": "r²SCAN", "starting_structure": "a calculated one from the Materials Project"}, "ground_state": {"method": "r²SCAN", "program": "our DFT code", "energy_above_hull_meV_per_atom": 3, "magnetic_order": "ferromagnetic"}, "notes_on_the_results": {"notes": ["Within 1.5 eV of the Fermi level the density of states, per eV and atom and averaged over about 0.1 eV, is highest (9.33) at +0.95 eV. Within 1.5 eV of the Fermi level it is lowest (1.28) at −1.30 eV.", "The remaining notes are on the crystal's structure and ground state.", "Learned potentials relaxed some other structures of this formula and put them higher, and DFT didn't calculate them, so one may still be lower."]}, "run_times": {"this_property": ["Our DFT code, r²SCAN single point with density of states (4 atoms, 8×8×8 k-mesh, 14×14×14 k-mesh for the density of states, spin-polarised): 35 s on 4 vCPUs (AMD EPYC)."]}}